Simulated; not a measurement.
{"formula": "K2NaAlBi2", "space_group": "Ibam", "property": "electric field gradients and quadrupole couplings", "method": {"name": "r²SCAN+rVV10", "program": "dft", "known_error": "In our tests on 74 crystals, 83 quadrupole couplings of various elements lay typically 10% from the measured ones, and within 25% four times in five, though small ones can be far off."}, "notes": ["The gradients are for atoms at rest. Vzz is the tensor's principal value of largest size. A coupling is the size of eQVzz/h, for the isotope's tabulated quadrupole moment Q (Stone, IAEA, INDC(NDS)-0833, 2021, and for Bi arXiv:2503.19488). The gradients are calculated with harder PAW data than usual, which can change the gradients at elements other than Bi by about a tenth.", "Spin–orbit coupling is left out, which can move the gradients at and beside Bi. In our tests it moved some heavy elements' by next to nothing, and Bi's in Bi₂Se₃ by over half.", "The remaining notes are on the crystal's structure and ground state.", "The ground state's two gaps alone don't show whether spin–orbit coupling has inverted the bands.", "Without spin–orbit coupling, the gap in r²SCAN+rVV10 of a compound of Pb, Bi or Po can be far wider than the real one, as it is in PbTe and Bi₂Te₃.", "With spin–orbit coupling a gap in r²SCAN+rVV10 is usually too narrow, unless the bands are inverted, so it needn't be nearer the real one than the gap without."], "structure": {"cell": {"a": 7.134, "b": 16.021, "c": 7.059}, "sites": [["K", "8j", 0.2341, 0.1699, 0], ["Na", "4a", 0, 0, 0.25], ["Al", "4b", 0.5, 0, 0.25], ["Bi", "8j", 0.2089, 0.3978, 0]], "relaxed_in": "r²SCAN+rVV10", "starting_structure": "a calculated one from the Open Quantum Materials Database"}, "values": {"sites": {"K": {"Vzz_1e21_V_per_m2": -1.02, "asymmetry": 0.03, "isotope": "39K", "quadrupole_coupling_size_MHz": 1.49, "highest_NQR_line_MHz": 0.746}, "Na": {"Vzz_1e21_V_per_m2": 0.65, "asymmetry": 0.16, "isotope": "23Na", "quadrupole_coupling_size_MHz": 1.64, "highest_NQR_line_MHz": 0.825}, "Al": {"Vzz_1e21_V_per_m2": 0.45, "asymmetry": 0.58, "isotope": "27Al", "quadrupole_coupling_size_MHz": 1.6, "highest_NQR_line_MHz": 0.454}, "Bi": {"Vzz_1e21_V_per_m2": -37.6, "asymmetry": 0.03, "Vzz_axis": "at 86° to its shortest bond (to Al)", "isotope": "209Bi", "quadrupole_coupling_size_MHz": 384, "highest_NQR_line_MHz": 64.0}}}, "ground_state": {"method": "r²SCAN+rVV10", "program": "dft", "energy_above_hull_meV_per_atom": 0, "magnetic_order": "none"}, "notes_on_the_results": {"notes": ["Among the atoms of Bi, Vzz lies along 2 different directions.", "By Löwdin's projections, Bi's p orbital along the axis of Vzz holds 1.62 electrons, and the two across it 1.30 each on average. These counts move charge from anions to cations, so they compare only between sites with like neighbours, and to about 0.03 electron. In our tests such counts followed large changes of a gradient, but not always those of about 10%."]}, "run_times": {"this_property": ["r²SCAN+rVV10 single point with electric field gradients (12 atoms, 120 k-points, 800 eV cutoff): 87 s on 4 vCPUs (Intel Xeon).", "r²SCAN+rVV10 single point (12 atoms, 120 k-points): 47 s on 4 vCPUs (Intel Xeon).", "Together these used 8.9 vCPU-minutes."]}}